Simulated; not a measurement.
{"formula": "TiP2O6F2", "space_group": "P-3", "property": "one free layer's structure and bands, and the energy to peel it off the crystal", "method": {"name": "r²SCAN+rVV10, with HSE06 for the gap that is marked so", "program": "dft", "known_error": "In our tests its exfoliation energies lay within the wide scatter of measurements for three crystals and 35% under the one measurement for a fourth, the gaps of 11 monolayers were on average a fifth narrower than tunnelling spectra give on a substrate (which itself narrows them), and the ionisation energies of three dichalcogenides were within 0.15 eV of the usual values on a substrate, so that with the narrow gaps their affinities came out 0.4 to 0.6 eV too large, while wide-gap BN's ionisation energy was 1.5 eV too small. Those tests were all without HSE06."}, "notes": ["The layer's values leave out spin–orbit coupling.", "The shortest contact between the crystal's layers is F–F.", "The layer was relaxed with about 14 Å of vacuum between its images, keeping its symmetry, and wasn't tested for distortions or unstable vibrations. Its cell is converged to about 0.3% by its stress, with any steps made between relaxations in fixed cells.", "The space group and the ground state are the bulk crystal's, as are the sizes of the errors in the later notes, though their warnings about the method hold for the layer too.", "The remaining notes are on the crystal's structure and ground state.", "In a wide-gap oxide of Ti, V, Nb, Ta, Mo or W, the gap in r²SCAN+rVV10 is typically 0 to 15% below the measured edge of absorption, by our tests."], "caution": "Some of these results are doubtful; see the notes after them.", "structure": {"free_layer": {"layer_group_in_its_standard_setting": "p-3", "cell": {"a": 5.012, "b": 5.012, "gamma": 120.0}, "columns": ["element", "x", "y", "height_Å"], "atoms": [["Ti", 0.0, 0.0, 0.0], ["P", 0.3333, 0.6667, -1.532], ["P", 0.6667, 0.3333, 1.532], ["O", 0.0822, 0.3481, -1.12], ["O", 0.266, 0.9179, -1.12], ["O", 0.6519, 0.734, -1.12], ["O", 0.3481, 0.266, 1.12], ["O", 0.734, 0.0822, 1.12], ["O", 0.9179, 0.6519, 1.12], ["F", 0.3333, 0.6667, -3.069], ["F", 0.6667, 0.3333, 3.069]], "relaxed_in": "r²SCAN+rVV10"}, "bulk_crystal": {"cell": {"a": 5.057, "c": 6.332}, "sites": [["Ti", "1a", 0, 0, 0], ["P", "2d", "1/3", "2/3", 0.2405], ["O", "6g", 0.0914, 0.3479, 0.1763], ["F", "2d", "1/3", "2/3", 0.4841]], "relaxed_in": "r²SCAN+rVV10", "starting_structure": "a calculated one from the Open Quantum Materials Database"}}, "values": {"exfoliation_energy_meV_per_Å2": 13.9, "exfoliation_energy_meV_per_atom": 28, "layer_band_gap_eV": 3.75, "layer_gap_is_direct": null, "layer_least_direct_gap_eV": 3.76, "layer_least_direct_gap_at": "a point 0.9 of the way from Γ to M", "layer_band_gap_hse06_eV": 5.09, "layer_ionisation_energy_eV": 8.83, "layer_electron_affinity_eV": 5.08, "layer_magnetic_order": "none", "layer_thickness_between_outermost_nuclei_Å": 6.14, "layer_strain_when_freed_percent": -0.9, "layer_spacing_in_the_crystal_Å": 6.33, "shortest_contact_between_layers_Å": 2.93}, "ground_state": {"method": "r²SCAN+rVV10", "program": "dft", "energy_above_hull_meV_per_atom": 0, "magnetic_order": "none"}, "notes_on_the_results": {"notes": ["The layer's gap comes out indirect, with its valence top at a point 0.8 of the way from Γ to M and its conduction bottom at M, but by under 0.1 eV, too little for the method to settle.", "In HSE06, by the DFT code, at the same positions and without spin–orbit coupling, the layer's gap is 5.09 eV, direct or nearly so. The crystal's gap in HSE06 is 4.98 eV.", "The remaining notes are on the crystal's structure and ground state.", "The crystal's relaxation moved far from the starting structure."]}, "run_times": {"this_property": ["r²SCAN+rVV10 single point, 7 runs (11 atoms): from 7 s to 13 s (both of those: 5×5×5 k-mesh) on 4 vCPUs (AMD EPYC), summing to 60 s.", "r²SCAN+rVV10 relaxation in a fixed cell, 3 runs (11 atoms, 25 k-points, cell with vacuum): from 7 s (6 steps) to 16 s (7 steps) on 16 vCPUs (AMD EPYC), summing to 33 s.", "r²SCAN+rVV10 single point with band energies (11 atoms, 25 k-points, bands at 25 k-points, cell with vacuum): 14 s on 4 vCPUs (AMD EPYC).", "r²SCAN+rVV10 single point with band energies (11 atoms, 25 k-points, bands at 57 k-points, cell with vacuum): 9 s on 16 vCPUs (AMD EPYC).", "HSE06 single point with band energies, 2 runs (11 atoms): 10 s (36 k-points, bands at 1 k-point) and 17 s (16 k-points, bands at 3 k-points, cell with vacuum) on 16 vCPUs (AMD EPYC).", "Together these used 23 vCPU-minutes."]}}